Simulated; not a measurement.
{"formula": "RbCoInCl6", "space_group": "C2", "property": "band gap", "method": {"name": "HSE06, without phonons or spin–orbit coupling", "program": "dft", "known_error": "In our tests on 44 magnetic insulators of 3d metals, HSE06 missed the measured gap, mostly an edge of absorption, by 0.7 eV on average, and was usually too wide."}, "notes": ["The least direct gap is taken within one spin.", "Excitations within a partly filled d shell can absorb light far below this gap.", "HSE06 with spin–orbit coupling isn't set up here for magnets.", "Spin–orbit coupling, which is left out, may change this gap.", "Coordinates of k are in the reciprocal axes of the conventional cell.", "The remaining notes are on the crystal's structure and ground state.", "The crystal's structure is within 0.1 Å of space group P312.", "r²SCAN+U+rVV10 can choose the wrong magnetic order, or give one to a crystal that really has none.", "With a U, an order of the d orbitals can distort a crystal far more than it really does."], "caution": "The crystal's structure or ground state is in some doubt; see the notes after the results.", "structure": {"cell": {"a": 6.413, "b": 11.168, "c": 7.248, "beta": 90.09}, "sites": [["Rb", "2a", 0, 0, 0], ["Co", "2b", 0, 0.6668, 0.5], ["In", "2b", 0, 0.3338, 0.5], ["Cl", "4c", 0.1263, 0.5043, 0.6993], ["Cl", "4c", 0.1763, 0.8143, 0.6959], ["Cl", "4c", 0.1892, 0.1819, 0.6966]], "relaxed_in": "r²SCAN+U+rVV10 (U = 2.3 eV on Co)", "starting_structure": "a calculated one from the Alexandria database"}, "values": {"band_gap_eV": 4.37, "gap_type": "indirect", "valence_top_at": "zone-boundary point k = (0, 0, 0.5)", "conduction_bottom_at": "zone-boundary point k = (0, 1, 0)", "least_direct_gap_eV": 4.47, "least_direct_gap_at": "zone-boundary point k = (0, 1, 0)", "band_gap_with_spin_orbit_eV": null, "sizes_of_the_largest_moments_within_atomic_spheres_μB": {"Co": 2.69}}, "ground_state": {"method": "r²SCAN+U+rVV10", "program": "dft", "energy_above_hull_meV_per_atom": 21, "band_gap_eV": 3.34, "magnetic_order": "ferromagnetic", "kind_of_order_is_decided_in_this_method": false}, "notes_on_the_results": {"notes": ["Both edges belong to the minority spin.", "The remaining notes are on the crystal's structure and ground state.", "The crystal's relaxation began in space group P312 with 9 atoms in the primitive cell, and didn't keep that symmetry.", "The magnetic order is undecided, since the lowest states are too close to rank with confidence.", "The gap depends on the order: in r²SCAN+U+rVV10 and on the same k-points, another state, with opposed spins and no net moment, has a gap that is 0.07 eV wider."]}, "run_times": {"this_property": ["HSE06 single point with band energies (9 atoms, 3×3×3 k-mesh, bands at 8 k-points, spin-polarised): 95 s on 16 vCPUs (Intel Xeon)."]}}